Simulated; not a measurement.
{"formula": "CaHf7O15", "space_group": "P-1", "property": "relaxed structure and formation energy", "method": {"name": "r²SCAN", "program": "dft", "known_error": "On oxides and halides in our tests, it missed measured formation enthalpies by 0.07 eV per atom and volumes by 1% on average. Its competing phases and elements may have used any of our builds. Put on one zero, their energies agreed within 0.13 meV per atom in nine of ten, but about one magnetic run in fifty ended in another state."}, "notes": ["A learned potential took the relaxation's first steps, and DFT finished it. No distortion of lower symmetry was looked for, except any that an order of spins or orbitals brings, so the crystal may be unstable against one.", "The values with spin–orbit coupling rest on a further run, with no atom moved. All the others leave it out.", "The hull is built from a list of measured and predicted phases of these elements, in the same method. Most of those were relaxed by a learned potential and then loosely by DFT, which in a few left the potential's cell as it was.", "In our tests the cohesive energies of 22 transition metals missed by 0.4 eV per atom on average, and a compound carries its elements' errors in proportion.", "A label such as Hf1 counts that element's sites, in the structure's order.", "The formation energy is relative to fcc Ca, hcp Hf and O₂ molecules.", "Our list of phases has no other structure of this formula, so none was compared.", "The gap in r²SCAN is typically 20 to 30% too narrow, by our tests."], "values": {"formation_energy_eV_per_atom": -3.705, "energy_above_hull_meV_per_atom": 64, "cohesive_energy_eV_per_atom": 7.59, "band_gap_eV": 4.6, "gap_is_direct": true, "least_direct_gap_eV": 4.6, "density_g_per_cm3": 9.36, "volume_Å3_per_atom": 11.8, "magnetic_order": "none", "formation_energy_with_spin_orbit_eV_per_atom": -3.701, "band_gap_with_spin_orbit_eV": 4.59, "least_direct_gap_with_spin_orbit_eV": 4.59, "dimensions_of_bonding": 3, "is_polar": false, "nearest_neighbours_Å": {"Hf–O": 2.0, "Ca–O": 2.28}, "neighbours": {"Ca": "8 O at 2.28 to 2.59 Å [distorted CaO₈ cube]", "Hf1, Hf4 and Hf6": "7 O at 2.00 to 2.36 Å", "Hf2, Hf3 and Hf5": "7 O at 2.06 to 2.43 Å", "Hf7": "7 O (6 at 2.00 to 2.30 and 1 at 2.74 Å) [1 more O at 3.20 Å]", "O1": "3 Hf (1 at 2.06, 1 at 2.18 and 1 at 2.21 Å) and 1 Ca at 2.54 Å", "O2, O3, O4 and O9": "3 Hf at 2.06 to 2.36 Å and 1 Ca at 2.39 to 2.59 Å", "O5": "4 Hf (1 at 2.07, 2 at 2.10 and 1 at 2.16 Å)", "O6": "4 Hf (2 at 2.13, 1 at 2.14 and 1 at 2.17 Å)", "O7": "3 Hf (1 at 2.01, 1 at 2.04 and 1 at 2.07 Å)", "O8 and O10": "3 Hf at 2.08 to 2.18 Å and 1 Ca at 2.35 to 2.37 Å", "O11": "2 Hf at 2.00 Å (135° apart) and 1 Ca at 2.28 Å", "O12 and O15": "4 Hf at 2.12 to 2.43 Å", "O13": "3 Hf (1 at 2.01, 1 at 2.02 and 1 at 2.31 Å, the nearest two 146° apart)", "O14": "4 Hf (3 at 2.11 to 2.28 and 1 at 2.74 Å)"}, "shortest_distances_of_other_pairs_Å": {"Hf–Hf": 3.36, "Ca–Hf": 3.52}, "lowest_mixture_of_other_formulas": [{"formula": "HfO2", "space_group": "P2_1/c", "share_of_atoms": 0.783, "formation_energy_eV_per_atom": -3.802, "structure_is_from": "the Materials Project"}, {"formula": "CaHfO3", "space_group": "Pnma", "share_of_atoms": 0.217, "formation_energy_eV_per_atom": -3.654, "structure_is_from": "the Materials Project"}], "energy_above_that_mixture_meV_per_atom": 64}, "structure": {"cell": {"a": 7.09, "b": 7.469, "c": 10.26, "alpha": 92.96, "beta": 90.2, "gamma": 90.66}, "sites": [["Ca", "2i", 0.005, 0.2736, 0.2438], ["Hf", "2i", 0.0063, 0.234, 0.7395], ["Hf", "2i", 0.242, 0.0217, 0.99], ["Hf", "2i", 0.2412, 0.0274, 0.4768], ["Hf", "2i", 0.2528, 0.4813, 0.512], ["Hf", "2i", 0.2544, 0.4807, 0.9893], ["Hf", "2i", 0.4844, 0.2359, 0.7352], ["Hf", "2i", 0.4976, 0.7743, 0.7615], ["O", "2i", 0.027, 0.9718, 0.1184], ["O", "2i", 0.0341, 0.555, 0.1181], ["O", "2i", 0.0354, 0.9691, 0.6149], ["O", "2i", 0.0434, 0.5587, 0.3884], ["O", "2i", 0.24, 0.2495, 0.6201], ["O", "2i", 0.2478, 0.2385, 0.8635], ["O", "2i", 0.253, 0.8481, 0.3169], ["O", "2i", 0.2729, 0.2596, 0.1066], ["O", "2i", 0.2727, 0.7503, 0.9205], ["O", "2i", 0.2794, 0.2542, 0.3706], ["O", "2i", 0.2802, 0.6515, 0.6679], ["O", "2i", 0.4476, 0.9718, 0.6222], ["O", "2i", 0.4567, 0.5958, 0.4069], ["O", "2i", 0.4725, 0.5493, 0.1257], ["O", "2i", 0.4797, 0.9806, 0.126]], "relaxed_in": "r²SCAN", "before_relaxation": {"source": "a calculated one from the Open Quantum Materials Database", "space_group": "P-1", "cell": {"a": 7.074, "b": 7.438, "c": 10.225, "alpha": 92.97, "beta": 90.27, "gamma": 90.6}, "sites": [["Ca", "2i", 0.0043, 0.273, 0.2434], ["Hf", "2i", 0.0075, 0.2331, 0.7394], ["Hf", "2i", 0.2421, 0.0212, 0.9903], ["Hf", "2i", 0.2418, 0.0264, 0.4765], ["Hf", "2i", 0.2519, 0.4812, 0.5121], ["Hf", "2i", 0.2538, 0.4805, 0.9887], ["Hf", "2i", 0.4847, 0.2358, 0.7356], ["Hf", "2i", 0.4985, 0.7714, 0.7619], ["O", "2i", 0.0264, 0.9725, 0.1187], ["O", "2i", 0.0329, 0.5553, 0.1182], ["O", "2i", 0.0362, 0.9698, 0.6156], ["O", "2i", 0.0423, 0.5594, 0.3884], ["O", "2i", 0.2414, 0.2491, 0.6198], ["O", "2i", 0.2489, 0.2379, 0.8637], ["O", "2i", 0.2528, 0.8469, 0.3163], ["O", "2i", 0.2707, 0.2598, 0.1069], ["O", "2i", 0.2726, 0.7497, 0.9222], ["O", "2i", 0.2779, 0.2543, 0.3703], ["O", "2i", 0.2783, 0.6536, 0.6674], ["O", "2i", 0.4489, 0.9707, 0.6218], ["O", "2i", 0.4563, 0.593, 0.4053], ["O", "2i", 0.4743, 0.5457, 0.1268], ["O", "2i", 0.4796, 0.9817, 0.1261]]}}, "notes_on_the_results": {"notes": ["Through its 8 O, Ca shares edges with 11 Hf, and a corner with 1 Hf. Through its 7 O, each Hf shares edges with 0 to 2 Ca and 5 to 8 Hf, and corners with 0 to 1 Ca and 1 to 5 Hf.", "No moments survive from a start with parallel spins.", "The band gap is direct, at Γ."]}, "run_times": {"relaxation_and_ground_state": ["The learned potential PET-MAD, first guess at the structure, which DFT may not use (46 atoms): 27 s on 4 vCPUs (AMD EPYC).", "r²SCAN single point, 3 runs (46 atoms): from 9 s (12 k-points) to 37 s (72 k-points) on 16 vCPUs, summing to 68 s.", "r²SCAN relaxation (46 atoms, 18 k-points, 7 steps): 27 s on 16 vCPUs (AMD EPYC).", "r²SCAN single point with band energies, 2 runs (46 atoms, 18 k-points): 18 s (bands at 14 k-points) and 49 s (bands at 72 k-points) on 16 vCPUs (AMD EPYC).", "r²SCAN+SOC single point with band energies (46 atoms, 12 k-points, bands at 11 k-points): 50 s on 16 vCPUs (AMD EPYC).", "Together these used 58 vCPU-minutes."]}}